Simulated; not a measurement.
{"film": "amorphous ZrO₂", "gas": "HCl", "bond": "Zr–O", "reaction": "Zr–O + HCl → Zr–Cl + H–O", "method": "Plane-wave PAW DFT in VASP 6.6.1, at Γ, in fixed periodic cells with one molecule and no spin. The learned potential PET-MAD, with D3(BJ), proposed paths from each bond's roomiest sides, chose the bonds that DFT repeats, and chose the optimiser's steps. r²SCAN+rVV10 converged every minimum and saddle on its own forces at 400 eV, and relaxed down both sides of each saddle. Vibrations, and the energies that an outcome or a doubt quotes, are also at those settings. The other energies are single points at those structures, at 600 eV and with harder PAW datasets for most non-metals, in r²SCAN+rVV10, r²SCAN, rev-vdW-DF2 and PBE0-D3(BJ), of which the last three may prefer other structures. The top and the products were also tried as a triplet and with opposed spins, in r²SCAN+rVV10.", "cells": "The film is modelled by 6 periodic cells, with no surface, which were chosen from 12 for a low energy and a wide gap. First the learned potential PET-MAD-S 1.6 quenched them from the melt at a median of about 70 K/ps, with springs to keep hot anions from pairing. r²SCAN, in an earlier build of our DFT code, then aged each by keeping whichever of over 100 local disturbances lowered it, and r²SCAN+rVV10 relaxed it to zero stress. This record uses 3 of them, with their atoms relaxed again in VASP.", "atoms_in_a_cell": {"O": 72, "Zr": 36}, "check_against_measurements": "These reactions missed our check against the literature, which is thin, and covers only H₂O and H₂ at Si–O, Ge–O, Si–Si and Si–N. With zero-point energies, r²SCAN+rVV10's lowest energies of reaction were 0.5 to 1.6 eV under four measured enthalpies, in silica, a sodium silicate and amorphous silicon, with one sign right. That mean error of 1.1 eV, or 530% of their size, misses both our first mark of 35% and the looser 0.3 eV that replaced it. Looking afterwards, we found each measured value between our lowest and typical ones, so these quickly made cells' most strained bonds are probably weaker than those that such measurements see. Only two of three measured orders were right, as H₂ came out harder to free from silicon than from its nitride. Two barriers met their mark of 25% on average, which says little: H₂'s release from silicon was 36% too high, and SiO₂'s typical barrier for H₂O matched a value that a model only extrapolates from the growth of cracks.", "known_errors": "In 14 such reactions of small molecules, all four functionals put the top too low against CCSD(T), by 0.16 to 0.23 eV on average (12 to 18%). So their agreement doesn't bound the error, and a rate may be 10³ to 10⁴ times too high at 25 °C, though tunnelling would raise the true one. Their energies of reaction were 0.03 to 0.05 eV off (4 to 8%). At 26 bonds in films, none of them a sulphide or selenide, our second DFT code agreed in r²SCAN+rVV10 to about 0.01 eV (1 to 2%). So did a 2×2×2 mesh, but for In₂O₃ and silicon's Si–Si, where it was 0.05 to 0.08 eV higher (3 to 13%). The search can miss the molecule's lowest pose near a bond, which leaves a barrier too low. The rest is by the learned potential. In a cell twice as wide, tops moved by 0.05 eV on average (3%) and products by 0.08 eV (13%), mostly down. The choice of random bonds leaves a typical value unsure by about 0.2 eV (11% of a top, and 27% of an energy of reaction), and a lowest value depends on these cells' few most strained bonds. The search is less sure in a film with a metal. In three of six such cases, twice the effort found a top or products 0.3 to 0.4 eV lower (about half the lowest values' mean size). It moved medians by up to 0.4 eV (45% of their mean size) for H₂O, and by up to 1.9 eV (160%) for HBr in Al₂O₃, so a large molecule's typical values in a dense film mean little.", "definitions": "The molecule H–Y splits across one of the film's bonds M–X, to give M–Y and X–H. Here M is Zr, X is O, and Y is the molecule's Cl. At a metal, Y usually ends among several cations, of which M is only one and needn't be the nearest, so a film's different bonds can give much the same products. Energies over the free gas include the strain of making room in a cell of fixed volume, which a surface would spare, and which can outweigh the bonds' own energies in a dense film or for a large molecule. The molecule reacts alone, inside the film. A second molecule, a surface, a charge or a radical can lower the barrier greatly. Other reactions, as where H goes to an atom that isn't bonded to M, weren't searched, and may be easier or end lower. These products too may lie lower once they have moved further apart. The top is the path's highest saddle, and the barrier counts from the lowest minimum found before it, which is usually the intact molecule near the bond or bound to M. Its way through the film to that minimum isn't included, and may be the slower step. The potential also proposed other forms of the molecule and of the products near the path's two ends, and the ways between those and the path weren't followed. The energy of reaction is that of the products' lowest form found. Where the film relaxed lower once the gas was taken away, energies count from that. Rates are for one bond, by harmonic transition-state theory, with no tunnelling or back reaction. Only the molecule, M, X and X's own H vibrate, none more softly than 60 cm⁻¹. A prefactor goes with the barrier as given, and so holds the zero-point term. The rate at 1 bar is the rate once there times the chance that a molecule is there, in equilibrium with an ideal gas, and free energies have each gas at 1 bar. The film needn't last at these temperatures.", "search": "The cells have 702 such bonds. The potential searched 24 at random, and 24 more whose tops or products were their cell's lowest in a quicker look at the rest. At the random ones it found the molecule falling apart once it was put there at 12, the molecule splitting at another bond first at 8, products that didn't last at 3 and a saddle at 1. Those counts aren't DFT's.", "summary_eV": {"the lowest top over the free gas": {"note": "Of the 5 bonds studied, the molecule falls apart with no barrier once it's put there at 3, splits at another bond first at 1 and falls apart from a start with the bond already open at 1. The lowest start from which it falls apart lies about 0.7 eV over the free gas, in r²SCAN+rVV10. By the potential, the molecule splits at another bond first at 8 of 24 random bonds, so it may have easier ways to react."}, "the barrier at the bond with the lowest top": {"note": "Of the 5 bonds studied, the molecule falls apart with no barrier once it's put there at 3, splits at another bond first at 1 and falls apart from a start with the bond already open at 1. By the potential, the molecule splits at another bond first at 8 of 24 random bonds, so it may have easier ways to react."}, "the lowest energy of reaction": {"r²SCAN+rVV10": -0.75, "r²SCAN": -0.3, "rev-vdW-DF2": -0.59, "PBE0-D3(BJ)": -0.58, "note": "With the gas taken from the path's start, the film relaxes to a form 1.09 eV over its first, so energies over the bare film may be too high by as much."}, "a typical top over the free gas": {"note": "Of the 3 typical bonds studied, the molecule falls apart with no barrier once it's put there at 2 and splits at another bond first at 1."}, "a typical barrier": {"note": "None is given at a metal, where it would mostly measure dragging a bound molecule from another cation to a crowded bond."}, "a typical energy of reaction": {"r²SCAN+rVV10": 1.04, "r²SCAN": 1.45, "rev-vdW-DF2": 1.2, "PBE0-D3(BJ)": 0.86, "note": "It's over 3 bonds. The potential found a path of this reaction's own at only 13 of 24 random bonds. M and X stay bonded at 3 of them. A doubt at one of them: With the gas taken from the path's start, the film relaxes to a form 1.30 eV over its first, so energies over the bare film may be too high by as much."}}, "methods_agree_on": {"the sign of the lowest energy of reaction": true, "the sign of a typical energy of reaction": true, "the order of their energies of reaction": false}, "bonds": [{"cell": 1, "atoms_M_and_X": [73, 4], "chosen_for": "being typical", "outcome": "Once put beside the bond, the molecule falls apart with no barrier. It was let go from a structure that the potential had relaxed with the molecule held together, which is no minimum, and which r²SCAN+rVV10 at 400 eV puts about 3.3 eV over the free gas. M and X stay bonded in the products.", "over_the_free_gas_and_the_bare_film_eV": {"products": {"r²SCAN+rVV10": 1.24, "r²SCAN": 1.63, "rev-vdW-DF2": 1.43, "PBE0-D3(BJ)": 0.99}}, "r²SCAN+rVV10": {"zero-point_energies_to_add_eV": {"products": 0.17}, "bare_film": {"M's_neighbours_Å": "O 2.05, O 2.08, O 2.12, O 2.15, O 2.19, O 2.30, O 2.42", "X's_neighbours_Å": "Zr 2.05, Zr 2.14, Zr 2.18", "angles_at_X_from_M_degrees": [98, 140], "distances_Å": {"M–X": 2.05}, "Bader_charges": {"M": 2.67, "X": -1.34}, "gap_at_Γ_eV": {"r²SCAN+rVV10": 4.07, "PBE0-D3(BJ)": 5.95}}, "products": {"distances_Å": {"M–X": 2.22, "M–Y": 2.6, "Y–H": 2.55, "X–H": 1.0}, "Bader_charges": {"M": 2.64, "X": -1.37, "Y": -0.72, "H": 0.62}, "Y's_neighbours_Å": "Zr 2.60, Zr 2.61, Zr 2.92, Zr 2.99, Zr 3.21", "other_bonds_changed": {"made": {"O–Zr": 1, "Zr–Cl(Y)": 3}, "parted": {"O–Zr(M)": 1, "O–Zr": 1}}, "gap_at_Γ_eV": {"r²SCAN+rVV10": 3.61, "PBE0-D3(BJ)": 5.45}}, "atoms_about_M_in_the_products_Å": "Zr(M) 0.00 0.00 0.00; O 1.31 0.76 -1.30; O -0.33 1.40 1.45; O -1.20 1.20 -1.22; O(X) -0.42 -2.07 -0.69; O -2.17 -0.31 0.43; O 2.09 -0.49 0.76; Cl(Y) -0.15 -1.39 2.19; H(H) 0.02 -2.65 -0.02; Zr -2.56 0.25 2.45; Zr -2.68 -2.33 0.28; O 1.89 -2.48 -2.22; Zr 2.63 -2.31 1.60; O 1.15 -3.73 1.10; O -2.98 -1.77 2.23; Zr 0.18 -3.54 -2.34; O -1.34 0.08 4.19; O -1.79 -3.89 1.18; O 2.10 -2.30 3.56; O -2.82 -3.49 -1.53; Zr -0.48 -3.93 2.64; O -0.44 -4.82 -0.81; O -0.64 -2.83 4.60", "rates": {"25 °C": {"free_energy_of_reaction_eV": 1.87}, "400 °C": {"free_energy_of_reaction_eV": 2.49}, "900 °C": {"free_energy_of_reaction_eV": 3.3}}}, "doubts": ["Some of these results are doubtful; see the notes after them."], "notes_on_the_results": {"doubts": ["With the gas taken from the path's start, the film relaxes to a form 1.30 eV over its first, so energies over the bare film may be too high by as much."]}}, {"cell": 1, "atoms_M_and_X": [86, 2], "chosen_for": "being typical", "outcome": "Once put beside the bond, the molecule falls apart with no barrier. It was let go from a structure that the potential had relaxed with the molecule held together, which is no minimum, and which r²SCAN+rVV10 at 400 eV puts about 3.9 eV over the free gas. The products' lowest form is 1.57 eV under the path's own end. M and X stay bonded in the products.", "over_the_free_gas_and_the_bare_film_eV": {"products": {"r²SCAN+rVV10": 0.96, "r²SCAN": 1.36, "rev-vdW-DF2": 1.13, "PBE0-D3(BJ)": 0.66}}, "r²SCAN+rVV10": {"zero-point_energies_to_add_eV": {"products": 0.2}, "bare_film": {"M's_neighbours_Å": "O 2.02, O 2.04, O 2.12, O 2.13, O 2.16, O 2.28, O 2.32", "X's_neighbours_Å": "Zr 2.02, Zr 2.09, Zr 2.12", "angles_at_X_from_M_degrees": [107, 145], "distances_Å": {"M–X": 2.02}, "Bader_charges": {"M": 2.66, "X": -1.3}, "gap_at_Γ_eV": {"r²SCAN+rVV10": 4.07, "PBE0-D3(BJ)": 5.95}}, "products": {"distances_Å": {"M–X": 2.15, "M–Y": 2.63, "Y–H": 3.58, "X–H": 0.98}, "Bader_charges": {"M": 2.64, "X": -1.32, "Y": -0.7, "H": 0.64}, "Y's_neighbours_Å": "Zr 2.61, Zr 2.63, Zr 2.63, Zr 2.85, Zr 3.07", "other_bonds_changed": {"made": {"Zr–Cl(Y)": 3}}, "gap_at_Γ_eV": {"r²SCAN+rVV10": 4.09, "PBE0-D3(BJ)": 5.95}}, "atoms_about_M_in_the_products_Å": "Zr(M) 0.00 0.00 0.00; O 0.30 -1.51 -1.34; O -1.39 -0.78 1.33; O -1.88 0.25 -0.97; O(X) 1.88 0.94 -0.45; O 0.70 0.70 1.94; O -0.41 2.24 0.21; O 1.23 -1.75 1.00; Cl(Y) 0.10 1.22 -2.33; H(H) 2.57 0.79 0.22; Zr 1.55 3.10 -0.38; Zr -1.83 2.71 -1.38; O 3.45 -0.79 -1.02; O 3.23 -0.40 1.99; Zr 3.28 -1.96 0.66; Zr 2.90 0.82 -2.66; O 1.47 -0.68 -3.68; O 0.34 3.94 -1.81; O -1.22 -0.40 -4.19; O 2.61 2.82 -2.16; O 3.69 2.41 0.26; Zr 0.35 0.84 -4.92; O 2.18 1.69 -4.30; O -0.04 2.75 -4.45", "rates": {"25 °C": {"free_energy_of_reaction_eV": 1.62}, "400 °C": {"free_energy_of_reaction_eV": 2.27}, "900 °C": {"free_energy_of_reaction_eV": 3.11}}}}, {"cell": 1, "atoms_M_and_X": [108, 46], "chosen_for": "being typical", "outcome": "By DFT, the molecule splits at another bond first, so only these products are given, as DFT relaxed them from the potential's. M and X stay bonded in the products.", "over_the_free_gas_and_the_bare_film_eV": {"products": {"r²SCAN+rVV10": 0.92, "r²SCAN": 1.36, "rev-vdW-DF2": 1.05, "PBE0-D3(BJ)": 0.93}}, "r²SCAN+rVV10": {"zero-point_energies_to_add_eV": {"products": 0.16}, "bare_film": {"M's_neighbours_Å": "O 2.06, O 2.08, O 2.12, O 2.18, O 2.19, O 2.19, O 2.20", "X's_neighbours_Å": "Zr 2.01, Zr 2.12, Zr 2.18", "angles_at_X_from_M_degrees": [102, 103], "distances_Å": {"M–X": 2.18}, "Bader_charges": {"M": 2.66, "X": -1.29}, "gap_at_Γ_eV": {"r²SCAN+rVV10": 4.07, "PBE0-D3(BJ)": 5.95}}, "products": {"distances_Å": {"M–X": 2.32, "M–Y": 2.97, "Y–H": 4.17, "X–H": 0.97}, "Bader_charges": {"M": 2.65, "X": -1.33, "Y": -0.74, "H": 0.64}, "Y's_neighbours_Å": "Zr 2.80, Zr 2.82, Zr 2.91, Zr 2.93, Zr 2.97", "other_bonds_changed": {"made": {"O–Zr": 1, "Zr–Cl(Y)": 4}}, "gap_at_Γ_eV": {"r²SCAN+rVV10": 4.06, "PBE0-D3(BJ)": 5.94}}, "atoms_about_M_in_the_products_Å": "Zr(M) 0.00 0.00 0.00; O 0.95 -0.57 -1.69; O 0.26 0.62 1.96; O 0.68 -1.68 1.03; O 1.55 1.51 -0.35; O -0.98 1.95 -0.45; O -1.12 -1.91 -0.67; O(X) -2.08 0.05 1.03; H(H) -1.95 -0.16 1.97; Cl(Y) -1.99 0.09 -2.19; Zr 0.62 -1.13 3.01; Zr -3.03 -1.51 -0.12; Zr -0.21 -1.95 -2.92; Zr -2.87 2.07 0.33; O -2.33 -2.52 1.50; O -1.65 2.62 2.17; O -4.18 0.33 -0.27; O -0.29 -0.25 -4.26; O -1.04 -1.13 4.17; O -4.19 -1.65 -1.85; Zr -4.83 0.69 -2.37; O -3.52 0.24 4.28; O -3.63 1.26 -4.02; Zr -2.21 -0.10 -5.11", "rates": {"25 °C": {"free_energy_of_reaction_eV": 1.53}, "400 °C": {"free_energy_of_reaction_eV": 2.13}, "900 °C": {"free_energy_of_reaction_eV": 2.9}}}}, {"cell": 2, "atoms_M_and_X": [78, 17], "chosen_for": "a low top and low products", "outcome": "With the bond already open, the molecule falls apart. It was let go from a structure that the potential had relaxed with the molecule held together, which is no minimum, and which r²SCAN+rVV10 at 400 eV puts about 0.7 eV over the free gas. ", "over_the_free_gas_and_the_bare_film_eV": {"products": {"r²SCAN+rVV10": -0.75, "r²SCAN": -0.3, "rev-vdW-DF2": -0.59, "PBE0-D3(BJ)": -0.58}}, "r²SCAN+rVV10": {"zero-point_energies_to_add_eV": {"products": 0.17}, "bare_film": {"M's_neighbours_Å": "O 1.94, O 2.11, O 2.13, O 2.16, O 2.23, O 2.31", "X's_neighbours_Å": "Zr 1.94, Zr 2.01", "angles_at_X_from_M_degrees": [150], "distances_Å": {"M–X": 1.94}, "Bader_charges": {"M": 2.65, "X": -1.24}, "gap_at_Γ_eV": {"r²SCAN+rVV10": 4.16, "PBE0-D3(BJ)": 6.01}}, "products": {"distances_Å": {"M–X": 3.92, "M–Y": 2.59, "Y–H": 2.01, "X–H": 0.98}, "Bader_charges": {"M": 2.64, "X": -1.34, "Y": -0.69, "H": 0.62}, "Y's_neighbours_Å": "Zr 2.59, Zr 2.60", "other_bonds_changed": {"made": {"O–Zr(M)": 1, "O–Zr": 4, "O(X)–Zr": 3, "Zr–Cl(Y)": 1}, "parted": {"O(X)–Zr": 1}}, "gap_at_Γ_eV": {"r²SCAN+rVV10": 4.08, "PBE0-D3(BJ)": 5.95}}, "atoms_about_M_in_the_products_Å": "Zr(M) 0.00 0.00 0.00; O 0.77 -1.71 -0.81; O 0.71 1.94 -0.35; O 2.09 0.09 0.65; O -1.49 1.31 0.95; O -1.76 -1.45 -0.18; O -1.32 0.55 -1.89; Cl(Y) 0.22 -0.66 2.50; O 1.39 0.57 -2.38; H(H) 0.10 1.25 3.10; O(X) -0.42 2.06 3.31; O 2.43 -2.44 1.93; Zr -2.60 1.34 2.77; O 2.56 2.61 2.20; O -0.20 3.99 1.57; Zr -1.48 -1.82 4.10; Zr 1.16 3.84 3.08; O -1.92 0.35 4.69; O 0.46 -2.92 4.24; O -2.65 2.99 4.22; Zr -0.97 2.21 5.41; O 0.92 3.18 5.12", "rates": {"25 °C": {"free_energy_of_reaction_eV": -0.13}, "400 °C": {"free_energy_of_reaction_eV": 0.49}, "900 °C": {"free_energy_of_reaction_eV": 1.28}}}, "doubts": ["Some of these results are doubtful; see the notes after them."], "notes_on_the_results": {"doubts": ["With the gas taken from the path's start, the film relaxes to a form 1.09 eV over its first, so energies over the bare film may be too high by as much."]}}, {"cell": 2, "atoms_M_and_X": [104, 39], "chosen_for": "a low top", "outcome": "The intact molecule has a shallow minimum there, from which a scan found no hump of over 0.06 eV. M and X stay bonded in the products.", "over_the_free_gas_and_the_bare_film_eV": {"before the top": {"r²SCAN+rVV10": 0.81, "r²SCAN": 1.23, "rev-vdW-DF2": 0.9, "PBE0-D3(BJ)": 0.81}, "products": {"r²SCAN+rVV10": -0.49, "r²SCAN": -0.08, "rev-vdW-DF2": -0.29, "PBE0-D3(BJ)": -0.56}}, "r²SCAN+rVV10": {"zero-point_energies_to_add_eV": {"before the top": 0.09, "products": 0.18}, "bare_film": {"M's_neighbours_Å": "O 1.98, O 2.00, O 2.02, O 2.20, O 2.20, O 2.43", "X's_neighbours_Å": "Zr 1.96, Zr 2.00", "angles_at_X_from_M_degrees": [146], "distances_Å": {"M–X": 2.0}, "Bader_charges": {"M": 2.64, "X": -1.28}, "gap_at_Γ_eV": {"r²SCAN+rVV10": 4.16, "PBE0-D3(BJ)": 6.01}}, "before the top": {"distances_Å": {"M–X": 2.08, "M–Y": 3.39, "Y–H": 1.3, "X–H": 2.05}, "Bader_charges": {"M": 2.63, "X": -1.33, "Y": -0.34, "H": 0.31}, "Y's_neighbours_Å": "H 1.30, Zr 2.94", "other_bonds_changed": {"made": {"O(X)–Zr": 1, "Zr–Cl(Y)": 1}}, "gap_at_Γ_eV": {"r²SCAN+rVV10": 4.06, "PBE0-D3(BJ)": 5.9}}, "products": {"distances_Å": {"M–X": 2.38, "M–Y": 2.66, "Y–H": 2.49, "X–H": 0.99}, "Bader_charges": {"M": 2.62, "X": -1.36, "Y": -0.69, "H": 0.64}, "Y's_neighbours_Å": "Zr 2.55, Zr 2.66, Zr 2.88, Zr 3.22", "other_bonds_changed": {"made": {"O–Zr": 1, "O(X)–Zr": 1, "Zr–Cl(Y)": 2}, "parted": {"O–Zr": 1}}, "gap_at_Γ_eV": {"r²SCAN+rVV10": 4.01, "PBE0-D3(BJ)": 5.84}}, "atoms_about_M_in_the_products_Å": "Zr(M) 0.00 0.00 0.00; O -1.50 0.03 -1.36; O 1.35 -1.28 -0.81; O 0.65 1.70 -0.93; O 0.71 1.26 1.67; O -1.81 1.32 0.80; O(X) 0.09 -1.06 2.13; Cl(Y) -1.25 -2.34 0.23; H(H) 0.37 -2.01 2.09; Zr -1.08 1.56 2.84; O 2.72 -1.59 1.81; Zr 1.79 0.01 3.20; O -2.43 0.00 3.00; Zr -2.34 -1.92 2.50; O -0.04 0.48 4.32; O -2.97 -2.67 -2.01; O 0.70 -3.88 2.57; Zr -4.06 -2.71 -0.26; O 1.56 -1.56 4.52; O -3.27 -3.65 1.58; Zr 2.66 -3.75 2.35; O -1.64 -4.91 -0.73", "rates": {"25 °C": {"free_energy_of_reaction_eV": 0.14}, "400 °C": {"free_energy_of_reaction_eV": 0.77}, "900 °C": {"free_energy_of_reaction_eV": 1.58}}}}], "run_times": ["r²SCAN+rVV10 relaxation of the film alone, in VASP, 3 runs (108 atoms): 256 to 427 s each on 16 vCPUs (AMD EPYC, Intel Xeon).", "a search for the reaction's paths with the learned potential PET-MAD and D3(BJ), 3 runs (110 atoms): 5,133 to 7,351 s each on 8 vCPUs (AMD EPYC).", "r²SCAN+rVV10 search for the saddle and its two sides, in VASP, with the learned potential PET-MAD choosing the steps, 5 runs (110 atoms): 656 to 9,696 s each on 16 vCPUs (AMD EPYC, Intel Xeon).", "r²SCAN+rVV10 relaxation of the products, in VASP, with the learned potential PET-MAD choosing the steps, 5 runs (110 atoms): 235 to 791 s each on 16 vCPUs (AMD EPYC, Intel Xeon).", "single points in r²SCAN+rVV10, then rev-vdW-DF2, then r²SCAN, then PBE0-D3(BJ), in VASP, 9 runs (2 to 110 atoms): 176 to 8,502 s each on 16 vCPUs (AMD EPYC, Intel Xeon).", "r²SCAN+rVV10 vibrations of the reacting atoms, by finite differences, in VASP, 11 runs (108 to 110 atoms): 829 to 2,388 s each on 16 vCPUs (AMD EPYC, Intel Xeon).", "r²SCAN+rVV10 single points with no spin, opposed spins and as a triplet, in VASP, 5 runs (110 atoms): 757 to 1,424 s each on 16 vCPUs (AMD EPYC, Intel Xeon).", "r²SCAN+rVV10 relaxation of the film once the gas is taken out, in VASP, with the learned potential PET-MAD choosing the steps, 5 runs (108 atoms): 542 to 1,492 s each on 16 vCPUs (AMD EPYC, Intel Xeon).", "r²SCAN+rVV10 relaxation and vibrations of the free gas, in VASP (2 atoms): 303 s on 16 vCPUs (Intel Xeon)."]}